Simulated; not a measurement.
{"formula": "La2CoSi", "space_group": "Amm2", "property": "altermagnetism and spin splitting", "method": {"name": "r²SCAN", "program": "dft", "known_error": "Its classing of a given order agreed with a second analysis for all 137 antiferromagnets in our tests, so it is as sure as the calculated order and structure."}, "notes": ["These values belong to the calculated collinear order, which may well not be the real one, and another order would have others.", "In the calculated order, spins are parallel out to 4.20 Å, and opposed in all of the Co–Co pairs at 4.42 Å and in half at 5.78 Å. The real crystal's pattern can be another.", "The remaining notes are on the crystal's structure and ground state.", "r²SCAN puts the magnetic metals Cr, Fe and Co too low in energy beside many of their compounds, so one that has been made can seem unstable, most of all where that element is among its competing phases.", "r²SCAN can give a metal moments that are too large, or that the real one lacks, and can choose the wrong order."], "caution": "The crystal's structure or ground state is in some doubt; see the notes after the results.", "structure": {"cell": {"a": 4.204, "b": 4.417, "c": 10.68}, "sites": [["La", "2a", 0, 0, 0], ["La", "2b", 0.5, 0, 0.2845], ["Co", "2a", 0, 0, 0.686], ["Si", "2b", 0.5, 0, 0.5877]], "relaxed_in": "r²SCAN", "starting_structure": "a guess, made by putting other elements into a known structure and scaling its cell"}, "values": {"is_altermagnet": false, "largest_spin_moment_within_a_sphere_μB": 1.28}, "ground_state": {"method": "r²SCAN", "program": "dft", "energy_above_hull_meV_per_atom": 107, "magnetic_order": "antiferromagnetic"}, "notes_on_the_results": {"notes": ["It isn't an altermagnet, since a translation takes one spin's atoms to the other's, which makes the two spins' bands the same at every k-point. None of the orders that were searched is one.", "The remaining notes are on the crystal's structure and ground state.", "Another structure of this formula, one from Alexandria in space group R3m, lies 50 meV per atom below the crystal.", "In its magnetic order, a distortion shifts atoms by up to 0.09 Å, which is averaged out in the structure that is given."]}}